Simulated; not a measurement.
{"formula": "Sc3Au2In3", "space_group": "P-62m", "property": "optical response and colour of a metal", "method": {"name": "r²SCAN", "program": "dft", "known_error": "In our tests on 21 metals, its reflectance near 633 nm missed the measured one by 4 percentage points in the median, but by 19 to 28 in copper, TiN and AuAl₂, and in an earlier test by 38 in VN."}, "notes": ["The spectrum is that of independent particles, without local fields or spin–orbit coupling. The free electrons' damping isn't calculated, but taken as 0.1 eV. The transitions between bands are smeared by 0.1 eV, and their lifetimes, which would smooth peaks and dips, are left out.", "A reflectance is a flat surface's at normal incidence, and the colour is that of its mirror reflection in daylight. They and ε are means over polarisations. The film is free-standing and has that mean ε, and the sunlight is AM1.5G. The sphere is far smaller than the wavelength, and a value for a range is a mean over photon energy. The dip is the lowest clear local minimum from 390 to 750 nm, and its place is only rough.", "r²SCAN puts the filled d bands of Au too high, so any transitions from them begin too low, in a true metal by some tenths of an eV.", "The lowest plasmon is taken as the first energy at which ε₁ rises through zero with an ε₂ under 2, or under 5 if that zero is sharp. The strongest peak of energy loss can lie far higher. Over 8 eV ε₁ often grazes zero, so the plasmon can be many eV wide, and another zero could have counted. Its energy hasn't been tested against measurement."], "values": {"unscreened_plasma_energy_of_free_electrons_eV": 4.02, "least_unscreened_plasma_energy_over_polarisations_eV": 2.98, "polarisation_of_plasmon_and_onset": "along c", "lowest_plasmon_eV": 12.62, "interband_onset_eV": null, "reflectance_percent": {"450 nm": 49, "550 nm": 52, "633 nm": 54, "650 nm": 55}, "permittivity_at_633_nm": {"ε1": -2.5, "ε2": 18}, "dip_in_reflectance": {"wavelength_nm": 400, "reflectance_percent": 48}, "interband_ε2": {"0.5 eV": 67, "0.75 eV": 42, "1 eV": 46, "1.25 eV": 35, "1.5 eV": 26, "2 eV": 18, "3 eV": 14, "5 eV": 7.2}, "plasmonic_quality_−ε1/ε2_at_633_nm": 0.14, "colour_CIELAB": {"L*": 77, "a*": 1, "b*": 3, "C*": 3}, "sunlight_absorbed_by_an_opaque_piece_percent": 39, "daylight_through_a_10_nm_film_percent": 26, "width_of_hyperbolic_range_eV": 0.0, "absorption_of_a_small_sphere_in_water_um2_per_um3": {"400 to 700 nm": 17, "700 to 1350 nm": 4.7}, "mean_interband_ε2_from_800_to_2500_nm": 42}, "structure": {"cell": {"a": 7.557, "c": 3.411}, "sites": [["Sc", "3f", 0.4125, 0, 0], ["Au", "2d", "1/3", "2/3", 0.5], ["In", "3g", 0.7666, 0, 0.5]], "relaxed_in": "r²SCAN", "starting_structure": "a calculated one from the Open Quantum Materials Database"}, "ground_state": {"method": "r²SCAN", "program": "dft", "energy_above_hull_meV_per_atom": 0, "magnetic_order": "none"}, "notes_on_the_results": {"notes": ["The free electrons' plasma energy is 4.02 eV (3.0 across c and 5.6 along c). The plasmon is given for light polarised along c, where the crystal conducts best. That polarisation's ε₁ first rises through zero at 2.26 eV, but with an ε₂ of 10 that is too damped to count as a plasmon. The lowest zero that is sharp, or has little loss, is the plasmon at 12.62 eV.", "Up to 8 eV, the mean ε₂ of the transitions between bands has a local peak of 67 at 0.5 eV. For light polarised along c, the ε₂ of the transitions between bands is already over 1 at 0.3 eV, the lowest energy that is looked at, so no onset is given. A clear window, in which it stays under 1 just above the plasmon, is looked for only where the plasmon lies under 5 eV.", "At 633 nm, depending on the polarisation, it reflects 57% across c and 48% along c, a contrast of 9 points.", "The absorption of a small sphere of it in water has no strong, clear peak between 0.5 and 5 eV, but rises to 80 μm² per μm³ by 5 eV. The sphere's plasmon needs ε₁ near −3.5 and a small ε₂.", "From 0.31 eV to 1.20 eV, ε₁ is negative for one polarisation and positive for another, and that is the widest of several such stretches. But to count as hyperbolic it has to be larger in size than ε₂ in both, and no such range is 0.05 eV wide. Within that stretch it comes nearest at 0.92 eV, where ε is 12 + 45i across c and −17 + 45i along c."]}, "run_times": {"this_property": ["r²SCAN single point with independent-particle optics (8 atoms, 468 k-points, 121 bands, k·p interpolation between the k-points): 79 s on 4 vCPUs (AMD EPYC)."]}}